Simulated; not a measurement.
{"material": "amorphous Sn₅₃Ga₃₈Zn₉ oxide", "nominal_atomic_percent": {"Ga": 13.97, "O": 63.24, "Sn": 19.49, "Zn": 3.31}, "how_its_cells_were_made": "The learned potential PET-MAD-S 1.6 cooled 6 melts of about 100 atoms (starting temperature 3300 to 4000 K) at 72 to 88 K/ps, with its pressure corrected to DFT's, to 45% of their starting temperature, and then to 300 K in a few ps. VASP, in r²SCAN+rVV10 without spin, then relaxed each glass's atoms and volume at 0 K. Springs kept the hot anions from pairing. So fast a quench leaves more disorder than a real glass has, and the composition may really crystallise or unmix.", "cell": "Number 1 of 6. One cell's values scatter about the glass's.", "atoms_in_the_cell": {"Ga": 14, "O": 64, "Sn": 20, "Zn": 3}, "structure": {"method": "A learned potential's quench, last relaxed in r²SCAN+rVV10 by our DFT code.", "cubic_cell_side_angstrom": 10.692, "positions_angstrom": {"Ga": [[8.03, 10.42, 10.68], [5.6, 7.89, 6.77], [7.26, 4.61, 8.47], [2.53, 1.42, 9.69], [3.17, 10.24, 7.0], [8.52, 2.75, 5.82], [5.96, 0.24, 2.21], [3.6, 3.41, 1.24], [9.43, 3.55, 2.39], [3.37, 6.69, 1.2], [4.03, 3.53, 7.64], [0.9, 10.31, 4.9], [6.91, 2.73, 3.45], [7.4, 7.31, 9.39]], "O": [[2.9, 5.87, 4.93], [2.7, 5.02, 0.94], [2.43, 8.48, 7.13], [10.6, 8.82, 5.45], [10.0, 8.3, 2.76], [7.89, 3.41, 9.78], [4.48, 3.65, 5.84], [5.92, 4.5, 3.62], [2.25, 7.93, 2.01], [1.89, 2.34, 0.55], [8.15, 4.21, 6.89], [3.07, 4.83, 8.65], [10.54, 0.35, 3.56], [10.64, 4.35, 10.68], [0.51, 3.21, 3.01], [0.67, 6.31, 4.12], [8.06, 10.39, 6.85], [5.34, 4.11, 0.69], [7.48, 6.57, 3.13], [5.08, 6.83, 1.99], [2.08, 2.75, 5.27], [8.6, 3.34, 4.11], [5.05, 9.59, 6.46], [2.28, 9.13, 4.42], [0.22, 7.45, 10.33], [9.97, 8.95, 8.07], [0.54, 1.24, 9.04], [7.14, 9.34, 1.94], [4.97, 8.24, 8.61], [2.65, 2.4, 8.07], [6.84, 2.0, 5.6], [1.42, 0.37, 6.51], [9.85, 1.64, 6.5], [1.53, 10.31, 1.29], [8.78, 5.96, 8.75], [3.23, 3.64, 3.13], [7.76, 6.56, 0.45], [6.67, 0.89, 0.54], [8.7, 0.95, 9.41], [4.96, 9.73, 3.44], [2.58, 0.86, 3.29], [4.49, 10.03, 0.98], [7.57, 0.89, 3.13], [7.92, 8.92, 4.47], [4.83, 6.16, 6.96], [9.54, 10.02, 0.97], [5.24, 1.85, 3.03], [4.16, 1.07, 6.14], [6.14, 5.9, 9.28], [0.78, 6.52, 7.21], [0.14, 4.14, 5.75], [7.31, 7.72, 7.42], [4.15, 2.08, 10.57], [9.05, 6.58, 5.65], [7.61, 3.57, 1.82], [9.81, 2.03, 1.21], [5.71, 3.42, 8.37], [7.03, 9.11, 9.87], [5.85, 0.74, 8.69], [10.63, 3.67, 8.24], [3.11, 7.32, 10.19], [5.49, 7.32, 4.91], [9.72, 5.37, 2.17], [3.21, 10.51, 8.93]], "Sn": [[4.85, 5.42, 5.02], [8.77, 8.51, 6.32], [6.07, 2.51, 10.17], [9.41, 6.59, 3.66], [0.91, 1.46, 2.08], [0.43, 8.65, 1.14], [9.88, 5.31, 7.12], [6.62, 5.34, 1.7], [9.84, 2.67, 9.95], [9.79, 0.2, 7.94], [3.82, 2.14, 4.45], [3.13, 9.7, 2.57], [6.14, 0.55, 6.71], [1.54, 4.42, 4.21], [0.98, 2.49, 6.91], [4.24, 6.4, 8.88], [8.82, 10.05, 2.97], [5.03, 9.87, 9.74], [6.24, 8.13, 3.26], [1.62, 7.47, 5.55]], "Zn": [[9.56, 5.92, 0.13], [1.66, 4.7, 10.01], [0.99, 7.94, 8.55]]}}, "density": {"method": "The volume that VASP's r²SCAN+rVV10 gave after the learned potential's quench.", "known_error": "It was 4% from the measured density (root mean square) in 45 oxide glasses and dense films.", "g_per_cm3": 6.21}, "thermal_conductivity": {"method": "Calculated by the harmonic theory of Allen and Feldman, in r²SCAN+rVV10 without spin, by our plane-wave PAW DFT code. That relaxed the cell's atoms again at its volume, to 0.003 eV/Å, and found its force constants by perturbation theory, at 500 eV and Γ. They were interpolated to 4×4×4 wavevectors, with the long-ranged forces of the Born charges. A mode's diffusivity sums its couplings to the others by the heat flux, and we gave that sum's delta function a Gaussian's standard deviation of 1.1 meV, which is four spacings of the lower half of the modes. The modes have Bose–Einstein statistics, and the structure is frozen at every temperature. Anharmonicity, the long free paths of sound waves, any electrons' heat and a film's interfaces are left out.", "known_error": "It usually reads low, and it failed its check on films. For about 55 bulk oxide glasses at room temperature, it gave a median 0.8 of the measured value, and 0.65 to 1.1 for eight in ten. About a quarter of those were measured as diffusivities, which we multiplied by our own heat capacities. For 19 oxide and nitride films the median was 0.8 too, but that range was 0.5 to 1.6, and it predicted the changes between one laboratory's films no better than assuming none. In–Zn and In–Ga–Zn oxides read 0.45 to 0.75, and no oxide of Hf or Zr could be checked. Other temperatures are nearly unchecked, and the cold values can be much lower still, as Si₃N₄'s was at 100 K.", "at_300_k_w_per_m_k": 0.909, "along_x_y_and_z_at_300_k_w_per_m_k": [0.969, 0.916, 0.844], "by_temperature_w_per_m_k": {"100 K": 0.484, "150 K": 0.653, "200 K": 0.77, "250 K": 0.852, "300 K": 0.909, "400 K": 0.98, "500 K": 1.02, "600 K": 1.04}}, "dielectric_response": {"method": "Perturbation theory in r²SCAN+rVV10 by our DFT code, on a shifted 2×2×2 mesh, with the ions' part from the harmonic modes at Γ. One soft mode can dominate that part in a cell.", "known_error": "These weren't themselves checked against measurements. In 356 oxide cells both constants were a median 2% above those of a method in VASP, whose static constant erred by about 25% against measured oxides. That one was 1.6 to 1.8 times too high for five of nine films with much La or Zr, and only 0.4 to 0.6 of the four highest measured constants, those of Nb₂O₅, SrTa₂O₆, LaLuO₃ and a bismuth borate.", "electronic_dielectric_constant": 4.16, "static_dielectric_constant": 13.8, "mean_born_charges_e": {"Ga": 3.11, "O": -2.06, "Sn": 4.08, "Zn": 2.24}}, "run_times": ["r²SCAN+rVV10 relaxation, perturbation theory with a field and Allen–Feldman sums in our DFT code (101 atoms): 691 s on 16 vCPUs (AMD EPYC)."]}